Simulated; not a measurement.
{"formula": "SrGe(PO4)2", "space_group": "C2/m", "property": "elastic stiffness", "method": {"name": "r²SCAN, from the stresses under strains of about 1% with the atoms relaxed, at 0 K", "program": "dft", "known_error": "In our tests of r²SCAN on semiconductors and insulators without moments, the bulk modulus was typically 6% from the measured one (167 crystals), and the shear modulus 4%, mostly too high (57)."}, "notes": ["The constants are the independent ones, in Voigt's notation, with x along a and y in the plane of a and b.", "The first three moduli are a polycrystal's, as Hill's means of Reuss's and Voigt's bounds, and they give the sound speeds and the Debye temperature. The hydrostatic bulk modulus is a single crystal's, in the limit of zero pressure. The minimum conductivity is Cahill's estimate of what vibrations alone would carry in the same solid fully disordered, at high temperature, and isn't the crystal's.", "An elastically stable crystal can still have unstable vibrations.", "The remaining notes are on the crystal's structure and ground state.", "A measured crystal that otherwise matches it is reported with a distortion to a lower symmetry, which the calculated one lacks.", "The gap in r²SCAN is typically 20 to 30% too narrow, by our tests."], "values": {"bulk_modulus_GPa": 87.3, "shear_modulus_GPa": 60.3, "young_modulus_GPa": 147, "poisson_ratio": 0.22, "elastically_stable": true, "elastic_constants_GPa": {"C11": 141, "C12": 71.1, "C13": 28.5, "C22": 287, "C23": 57.5, "C33": 142, "C44": 59.9, "C55": 50.2, "C66": 68.4, "C15": -22.5, "C25": -17.6, "C35": -14.8, "C46": -12.2}, "density_g_per_cm3": 3.97, "hydrostatic_bulk_modulus_GPa": 76.4, "bulk_modulus_bounds_GPa": [76.4, 98.2], "shear_modulus_bounds_GPa": [57.4, 63.2], "universal_anisotropy_index": 0.79, "bulk_over_shear_modulus": 1.45, "young_moduli_along_x_y_z_GPa": [116, 237, 127], "linear_compressibilities_along_x_y_z_per_TPa": [6.14, 1.09, 5.87], "longitudinal_sound_speed_km_per_s": 6.5, "transverse_sound_speed_km_per_s": 3.9, "mean_sound_speed_km_per_s": 4.31, "debye_temperature_K": 558, "minimum_lattice_thermal_conductivity_W_per_m_K": 1.5}, "structure": {"cell": {"a": 7.849, "b": 5.091, "c": 7.349, "beta": 94.32}, "sites": [["Sr", "2a", 0, 0, 0], ["Ge", "2c", 0, 0, 0.5], ["P", "4i", 0.3681, 0, 0.7068], ["O", "4i", 0.2319, 0, 0.5476], ["O", "4i", 0.3089, 0, 0.8971], ["O", "8j", 0.0181, 0.252, 0.3131]], "relaxed_in": "r²SCAN", "starting_structure": "a calculated one from the Materials Project"}, "ground_state": {"method": "r²SCAN", "program": "dft", "energy_above_hull_meV_per_atom": 0, "magnetic_order": "none"}, "run_times": {"this_property": ["r²SCAN relaxation in a fixed cell for the elastic constants, 9 runs (12 atoms, 128 k-points): from 5 s (2 steps) to 59 s (8 steps) on 16 vCPUs, summing to 5.0 min."]}}